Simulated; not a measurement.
{"subject": "The resistance of narrow polycrystalline lines, built up from calculated scattering by phonons, walls and grain boundaries", "material": "Ag", "structure_type": "fcc", "space_group": "Fm-3m (225)", "assumed_line": "The line is assumed, and isn't taken from a real process. It fills a rectangular trench twice as deep as it's wide, at 295 K. Any liner covers both sides and the floor, and carries no current. The conductor is pure and fully ordered. Its grains are randomly oriented, each fills the whole section, and they meet on flat boundaries at right angles to the line. Unless stated, a grain is as long as the conductor is wide, and all four walls scatter every electron diffusely. What liner a conductor really needs isn't calculated.", "method": {"phonons": "Plane-wave PAW DFT, in r²SCAN, PBEsol and LAK (the meta-GGA of Lebeda, Aschebrock and Kümmel), of which the first is the main method. Each functional that has a value relaxed the perfect crystal at 0 K, without spin–orbit coupling, and the linearised Boltzmann equation was solved with its harmonic phonons and their couplings. That leaves out thermal expansion, anharmonicity, point defects, and scattering by other electrons or by spins. The program warns that its PAW datasets aren't fitted to LAK, but in five crystals ones made in the run, with relaxed cores, changed that bulk resistivity by under 0.3%.", "walls": "The section was then solved on the bulk's Fermi surface in the relaxation-time approximation, with each state's transport time from the nearest patch of that solution. Resistivities are averaged over 192 orientations, as for long grains in series. Surface states, confinement and changes of width along the line are left out, so a conductor under 5 nm wide gets no value.", "boundaries": "A boundary's specific resistance is from its Landauer transmission at 300 K in the same functional, less the perfect crystals' ballistic resistance, on a structure that r²SCAN relaxed at its own lattice from learned potentials' proposals. The mean is over clean, asymmetric, high-angle boundaries, drawn at random from those that fit a small cell. So it has no twin, low-angle boundary or impurity, unlike a real line's. The search may have missed a boundary's lowest form. All methods share a conductor's boundaries, so their agreement leaves out that sample's error.", "sum": "That mean, divided by the grains' length, is added to the single crystals' resistivity, by Matthiessen's rule. The resistance is that sum divided by the conductor's area inside any liner. Nothing is fitted to a measurement. In a test of that rule, free electrons with four metals' paths were traced through planes of the same transmission in a 12 nm trench. The lines came out about 3 to 13% over the sum if the planes passed all angles alike, most of all copper's, and 8 to 13% under it if they were smooth thin barriers, which reflect more at grazing angles.", "runs": "The table of runs leaves out the boundaries', the faces' and any other conductor's."}, "lab_checks": {"whole_lines": "No whole line was compared with a measurement. Its parts' methods were, on some conductors, and their errors carry over, not necessarily alike in each conductor.", "bulk": "This method passed its lab check on elemental metals. At room temperature the main method differed from the measured phonon-limited resistivities of 7 nonmagnetic cubic metals by 8% on average (6 too low), and gave no value for one hexagonal one. In the one magnet, whose scattering by spins it leaves out, it was 55% too low. It differed from less certain values for Ru by 13% on average (all too low).", "diffuse_walls": "This model passed its lab check on elemental metals' films. With diffuse faces the main method differed from 16 measured rises in resistivity of thin single-crystal films, of 6 elemental metals and nearly all from one laboratory, by 39% on average (12 too low), where our limit for passing is 50%, and gave about half of the one magnet's. It differed from 12 less certain values by a factor of 1.5 on average. An earlier study of this model missed a stricter limit on more films. Lines are unchecked. No compound has a firm check.", "elements'_general_boundaries": "This method missed its lab check. As a share of what measured polycrystals show for each boundary crossed, which is itself uncertain by up to twofold, the median resistance of three to five clean general boundaries was about 110% in Al, 30% in Cu and 30% in Ni. Against less certain measurements it was about 110% in Ag, 50% in Au and 90% in Mo. In Zn the search gave too few boundaries to compare. Earlier studies by this method missed too, as real boundaries in bulk metals resisted more than the calculated ones.", "elements'_coincidence_boundaries": "This method missed its lab check. As a share of what measured polycrystals show for each boundary crossed, which is itself uncertain by up to twofold, the median resistance of clean coincidence boundaries was about 90% in Al, 20% in Cu and 20% in Ni. Against less certain measurements it was about 50% in Au and 80% in Mo. Aluminium's coherent twin resisted 9 times as much as in its one measurement, in each of two programs. Earlier studies by this method missed too, as real boundaries in bulk metals resisted more than the calculated ones."}, "our_tests": "In r²SCAN, this crystal's films and square lines of 5 to 20 nm on the Cartesian axes differ by up to 1.9% between the relaxation-time approximation and a fuller solution.", "doubts": ["Some of these results are doubtful; see the notes after them."], "calculated_inputs": {"r²SCAN": {"bulk_resistivity_averaged_over_directions_uOhm_cm": 1.73, "bulk's_current_weighted_mean_free_path_nm": 50.7, "boundaries_calculated": 5, "their_mean_specific_resistance_fOhm_m2": 0.176, "its_standard_error_percent": 5.1, "their_least_and_most_fOhm_m2": [0.149, 0.192]}, "PBEsol": {"bulk_resistivity_averaged_over_directions_uOhm_cm": 1.6, "bulk's_current_weighted_mean_free_path_nm": 53.9, "boundaries_calculated": 5, "their_mean_specific_resistance_fOhm_m2": 0.191, "its_standard_error_percent": 5.2, "their_least_and_most_fOhm_m2": [0.161, 0.209]}, "LAK": {"bulk_resistivity_averaged_over_directions_uOhm_cm": 2.05, "bulk's_current_weighted_mean_free_path_nm": 45.4, "boundaries_calculated": 5, "their_mean_specific_resistance_fOhm_m2": 0.166, "its_standard_error_percent": 5.1, "their_least_and_most_fOhm_m2": [0.142, 0.181]}}, "trench_widths_nm": [6, 8, 10, 12, 15, 20, 30, 50], "resistivity_with_no_liner_in_r²SCAN_by_width_uOhm_cm": {"phonons": 1.73, "walls": [10.2, 7.71, 6.18, 5.16, 4.13, 3.09, 2.04, 1.2], "boundaries": [2.93, 2.2, 1.76, 1.46, 1.17, 0.878, 0.585, 0.351], "whole": [14.9, 11.6, 9.67, 8.35, 7.03, 5.7, 4.36, 3.28]}, "resistance_by_width_Ohm_per_um": {"with no liner": {"r²SCAN": [2070, 909, 483, 290, 156, 71.2, 24.2, 6.56], "PBEsol": [2060, 902, 479, 286, 154, 69.8, 23.6, 6.31], "LAK": [2180, 961, 513, 309, 168, 77.0, 26.5, 7.29]}, "with a 0.5 nm liner": {"r²SCAN": [2930, 1170, 589, 341, 177, 78.1, 25.7, 6.78], "PBEsol": [2930, 1160, 584, 337, 175, 76.7, 25.0, 6.53], "LAK": [3070, 1230, 624, 363, 190, 84.3, 28.1, 7.53]}, "with a 1 nm liner": {"r²SCAN": [null, 1560, 734, 407, 203, 86.1, 27.3, 7.01], "PBEsol": [null, 1560, 729, 403, 200, 84.6, 26.6, 6.76], "LAK": [null, 1650, 776, 432, 217, 92.8, 29.8, 7.79]}, "with a 2 nm liner": {"r²SCAN": [null, null, 1250, 614, 276, 106, 31.0, 7.52], "PBEsol": [null, null, 1250, 610, 273, 105, 30.3, 7.25], "LAK": [null, null, 1320, 649, 293, 114, 33.8, 8.35]}}, "in_a_12_nm_trench_with_a_1_nm_liner": {"resistance_by_the_grains'_length_Ohm_per_um": {"a third of the conductor's width": {"r²SCAN": 560, "PBEsol": 569, "LAK": 577}, "the conductor's width": {"r²SCAN": 407, "PBEsol": 403, "LAK": 432}, "three times the conductor's width": {"r²SCAN": 356, "PBEsol": 348, "LAK": 384}, "endless": {"r²SCAN": 330, "PBEsol": 320, "LAK": 360}}, "range_across_methods_at_the_usual_length_as_percent_of_their_mean": 7.1}, "against_copper": {"about": "Copper's line is calculated likewise, in the same trench and functional, from 24 boundaries. Where a ratio stays near 1, a small error moves the widths a long way. Copper's calculated boundaries resist several times less than measured polycrystals imply, and some other metals' came nearer, so a comparison may well favour copper. An equal error in two conductors wouldn't cancel.", "with no liner, against copper with a 2 nm liner, in trenches of 9 to 50 nm": {"resistance_over_copper's_in_r²SCAN_by_width": [null, null, 0.447, 0.547, 0.654, 0.768, 0.885, 0.972], "trench_widths_at_which_it_resists_less_nm": {"r²SCAN": "9 to 50", "PBEsol": "9 to 50", "LAK": "9 to 47.2"}, "those_in_r²SCAN_if_boundaries_resisted_three_times_as_much": {"in both": "9 to 50", "in copper alone": "9 to 50"}}, "with a 0.5 nm liner, against copper with a 2 nm liner, in trenches of 9 to 50 nm": {"resistance_over_copper's_in_r²SCAN_by_width": [null, null, 0.545, 0.643, 0.742, 0.843, 0.939, 1.01], "trench_widths_at_which_it_resists_less_nm": {"r²SCAN": "9 to 47.1", "PBEsol": "9 to 50", "LAK": "9 to 36.4"}, "those_in_r²SCAN_if_boundaries_resisted_three_times_as_much": {"in both": "9 to 50", "in copper alone": "9 to 50"}}, "with a 1 nm liner, against copper with a 2 nm liner, in trenches of 9 to 50 nm": {"resistance_over_copper's_in_r²SCAN_by_width": [null, null, 0.68, 0.767, 0.85, 0.929, 0.998, 1.04], "trench_widths_at_which_it_resists_less_nm": {"r²SCAN": "9 to 30.5", "PBEsol": "9 to 35.3", "LAK": "9 to 25.8"}, "those_in_r²SCAN_if_boundaries_resisted_three_times_as_much": {"in both": "9 to 50", "in copper alone": "9 to 50"}}, "with no liner, against copper with a 1 nm liner, in trenches of 7 to 50 nm": {"resistance_over_copper's_in_r²SCAN_by_width": [null, 0.676, 0.765, 0.826, 0.888, 0.949, 1.01, 1.04], "trench_widths_at_which_it_resists_less_nm": {"r²SCAN": "7 to 28.4", "PBEsol": "7 to 33.1", "LAK": "7 to 23.7"}, "those_in_r²SCAN_if_boundaries_resisted_three_times_as_much": {"in both": "7 to 48.6", "in copper alone": "7 to 50"}}, "with a 1 nm liner, against copper with a 1 nm liner, in trenches of 7 to 50 nm": {"resistance_over_copper's_in_r²SCAN_by_width": [null, 1.16, 1.16, 1.16, 1.15, 1.15, 1.13, 1.11], "trench_widths_at_which_it_resists_less_nm": {"r²SCAN": "none", "PBEsol": "none", "LAK": "none"}, "those_in_r²SCAN_if_boundaries_resisted_three_times_as_much": {"in both": "none", "in copper alone": "7 to 50"}}}, "conventional_cell_by_method": {"r²SCAN": {"a_A": 4.105}, "PBEsol": {"a_A": 4.0536}, "LAK": {"a_A": 4.2608}}, "primitive_cell_in_r²SCAN": {"vectors_A": [[0.0, 2.0525, 2.0525], [2.0525, 0.0, 2.0525], [2.0525, 2.0525, 0.0]], "fractional_sites": [["Ag", 0.0, 0.0, 0.0]]}, "notes_on_the_results": {"doubts": ["At 1 of its 5 boundaries, in one method or more, a crystal's potential in the slab strays from its bulk's by over 0.15 eV somewhere, so the slab may be too short.", "At 1 of its 5 boundaries the cell's grains are distorted to their middles, so a longer cell may give another value."]}, "run_times": ["r²SCAN relaxation of the crystal, with a search for lower electronic states, in the DFT code (1 atoms): 15 s on 16 vCPUs (AMD EPYC).", "PBEsol relaxation of the crystal, with a search for lower electronic states, in the DFT code (1 atoms): 13 s on 32 vCPUs (AMD EPYC).", "LAK relaxation of the crystal, with a search for lower electronic states, in the DFT code (1 atoms): 12 s on 32 vCPUs (AMD EPYC).", "r²SCAN phonons and phonon-limited resistivity, in the DFT code (1 atoms): 107 s on 32 vCPUs (AMD EPYC).", "PBEsol phonons and phonon-limited resistivity, in the DFT code (1 atoms): 65 s on 32 vCPUs (AMD EPYC).", "LAK phonons and phonon-limited resistivity, in the DFT code (1 atoms): 177 s on 32 vCPUs (AMD EPYC)."]}